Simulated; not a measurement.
{"material": "amorphous SiO₂/largely crystalline HfO₂ with an oxide layer of 75% Ga and 25% Ge", "family": "dipole layers between amorphous silica and largely crystalline hafnia", "design": {"dopant": "Ge", "codopant": "Ga", "share": 75}, "added_cations_1e14_per_cm2": {"Ga": 5.44, "Ge": 1.81}, "method": "Learned potentials made this structure. NEP89 quenched the two films, and PET-MAD relaxed them, and then, with every mass set to 25 u, melted the middle of the stack at 5000 K, held it at 3200 K for 4.5 ps, cooled it to 1400 K in 9 ps and then to 100 K, and relaxed it. r²SCAN at 500 eV (PAW, Γ point, dipole correction) then relaxed it for up to 12 steps, towards 0.12 eV/Å. Atoms tagged 0 stayed where the potentials put them, and those tagged 2 moved as one body. The undoped stacks' and crystalline oxides' values were calculated beforehand in the DFT code, with the same PAW files. A threshold shift is the vacuum step of a blank, which is the same stack with a layer of HfO₂, less this stack's.", "check_against_measurements": "This method missed its check: for six elements, differences between mean shifts were 0.32 V off, where 0.25 was allowed and predicting no change gives 0.44. That supports a large change's direction, and not its size. The other quantities are unchecked. No measured shift was compared for Ga. No measured shift was compared for Ge.", "limits": "There is no silicon channel, gate metal or fixed charge, and the layer was put at the interface by hand. The potentials have no explicit long-range electrostatics. PET-MAD's energies favour large dipoles more than r²SCAN's do, so it probably exaggerates differences between layers. The slab's free faces can set its gap. The melt's height is fixed by an assumed volume for each oxide, which the added thickness mostly repeats.", "note": "This is one small glass. Its step scatters from glass to glass by 0.6 to 1.2 V, depending on the layer, so only the mean of many is a prediction. A state's shares are as the DFT code divides it among the atoms, and another division would give other shares.", "zero_of_the_shifts": "The blank only adds HfO₂ to HfO₂, which should shift nothing, yet its vacuum step lies 0.26 ± 0.05 V from that of the stack with no layer, for an unknown cause. So the zero of these shifts is unsure by about that much, and those from the blank were mostly more negative than the measured ones.", "threshold_shift_of_all_cells_V": {"mean": 0.175, "standard_error": 0.072, "cells": 128, "mean_from_the_stack_with_no_layer": 0.44}, "r2SCAN": {"vacuum_step_hafnia_less_silica_eV": -2.134, "slab_gap_eV": 4.324, "highest_filled_state_shares": {"O": 0.95, "Si": 0.03, "Hf": 0.0, "Ge": 0.0, "Ga": 0.02}, "lowest_empty_state_shares": {"O": 0.56, "Si": 0.02, "Hf": 0.19, "Ge": 0.05, "Ga": 0.17}, "threshold_shift_V": 0.72, "largest_force_left_eV_per_angstrom": 0.11, "dopants": {"Ga": {"effective_coordination_number": 3.88, "oxygen_bond_angstrom": 1.853, "share_of_its_oxygens_on_Si": 0.38, "share_of_its_oxygens_on_Hf": 0.57}, "Ge": {"effective_coordination_number": 3.92, "oxygen_bond_angstrom": 1.763, "share_of_its_oxygens_on_Si": 0.38, "share_of_its_oxygens_on_Hf": 0.38}}, "Si_O_Si_bridges": 42, "oxygens_on_one_Si": 12, "O_O_bonds": 0}, "structure_from_the_learned_potentials": {"cell_angstrom": [10.5, 10.5, 29.0], "elements": "O O O O O Si Si O Si Si Si O Si Si O O O Si O Si Si O O Si Si Si O O O O O Si O O O O O O O O Si O O O Si O O O O O O O O Si O O O Si Si O Si Si Si O Si O Si O O O O O Hf O O O Hf O Hf O O O O O O O Hf O O O Hf Hf O O O O Hf O O O O O O Hf Hf O Hf O Hf O O Hf O O Hf Hf O O Hf O Hf O Hf O Hf O Hf O O Hf O Hf O O Hf O O O O O O O Hf Hf O O O Ge Ga Ga O O Ga Ga O O O O Ga O O O Ge O Ga", "tags": "101011000000111100101101001100010011001110100001010111001011010010110110211222221212112212212221212111111112222111222112211211122212121221211211111111111111111111111", "positions_angstrom": [[9.859, 7.95, 11.163], [6.463, 9.793, 5.393], [8.472, 6.198, 12.421], [7.145, 3.904, 5.774], [6.917, 4.18, 11.986], [9.354, 0.837, 9.157], [5.062, 9.721, 6.231], [4.737, 3.018, 6.317], [2.286, 0.317, 6.31], [1.471, 7.931, 7.579], [6.609, 5.971, 8.666], [3.157, 4.156, 8.047], [2.754, 5.418, 12.114], [8.966, 7.739, 12.487], [1.183, 8.132, 9.181], [1.88, 4.53, 13.196], [5.326, 6.929, 8.291], [5.747, 4.28, 6.508], [4.599, 8.846, 12.128], [3.699, 2.698, 7.506], [0.474, 8.908, 10.434], [4.364, 5.131, 12.283], [3.79, 0.089, 5.674], [5.37, 3.868, 12.313], [8.681, 3.822, 6.342], [6.807, 9.943, 8.66], [10.048, 10.133, 9.931], [4.127, 0.392, 10.665], [4.597, 8.189, 6.121], [6.177, 4.528, 8.059], [0.676, 4.201, 8.685], [3.95, 1.927, 10.228], [8.748, 3.639, 7.961], [8.982, 10.395, 5.454], [9.914, 8.034, 13.801], [6.871, 6.027, 10.24], [1.889, 9.407, 7.022], [8.011, 6.479, 7.945], [9.769, 2.22, 9.885], [7.722, 0.718, 9.127], [2.155, 4.066, 9.369], [4.516, 2.015, 8.725], [5.412, 8.309, 15.816], [9.978, 0.842, 7.67], [9.97, 1.032, 6.054], [5.452, 10.163, 7.77], [8.366, 7.775, 5.631], [2.459, 2.612, 10.104], [2.732, 6.909, 7.327], [1.559, 9.454, 11.474], [0.962, 0.732, 5.446], [6.056, 0.193, 14.684], [4.797, 2.771, 11.307], [5.34, 9.933, 11.216], [9.45, 2.54, 5.694], [2.49, 1.681, 7.184], [5.796, 2.644, 16.213], [7.912, 9.303, 5.972], [9.35, 9.03, 14.969], [6.224, 9.266, 10.005], [9.066, 6.73, 6.685], [7.874, 5.256, 11.26], [4.341, 6.862, 6.982], [4.889, 5.607, 6.077], [6.75, 7.369, 16.046], [9.337, 5.275, 6.004], [9.712, 3.702, 9.248], [7.594, 8.608, 12.701], [0.046, 7.358, 7.016], [2.371, 5.166, 10.54], [9.102, 4.647, 10.406], [7.828, 9.237, 7.605], [9.61, 9.367, 22.067], [1.591, 9.421, 19.622], [6.415, 4.416, 18.04], [0.223, 0.617, 21.788], [6.942, 7.617, 23.158], [5.79, 2.367, 23.598], [4.351, 2.365, 22.078], [2.982, 9.359, 23.54], [9.322, 9.331, 19.938], [0.538, 5.868, 23.603], [1.134, 4.104, 18.109], [5.791, 5.87, 23.598], [4.22, 7.317, 18.118], [9.367, 2.467, 19.858], [6.942, 4.118, 23.163], [2.981, 5.862, 23.551], [4.126, 9.298, 19.815], [0.224, 4.115, 21.791], [9.607, 2.367, 22.07], [2.699, 7.576, 19.474], [2.945, 0.616, 21.592], [5.47, 4.115, 21.782], [2.982, 2.358, 23.556], [0.166, 5.37, 15.792], [9.609, 5.867, 22.066], [3.922, 4.19, 18.033], [0.538, 2.364, 23.607], [0.066, 2.474, 16.163], [6.82, 6.004, 19.841], [4.103, 2.387, 19.951], [0.078, 9.461, 15.976], [2.092, 0.008, 15.725], [0.184, 5.916, 18.207], [6.9, 2.266, 19.283], [0.121, 9.289, 18.202], [5.472, 7.613, 21.772], [4.353, 5.863, 22.077], [2.948, 7.603, 21.592], [8.229, 2.371, 23.535], [7.952, 7.658, 19.413], [4.529, 0.687, 18.042], [4.023, 5.792, 20.035], [1.69, 7.612, 23.177], [1.689, 4.112, 23.183], [8.198, 4.117, 21.578], [6.502, 5.911, 15.456], [5.232, 2.669, 18.167], [8.198, 0.621, 21.578], [6.939, 0.618, 23.161], [9.369, 7.628, 18.003], [2.889, 0.588, 19.419], [8.229, 9.368, 23.528], [2.621, 4.108, 19.531], [6.405, 0.394, 12.047], [8.083, 0.637, 19.512], [2.946, 4.105, 21.599], [0.539, 9.365, 23.605], [4.355, 9.364, 22.069], [9.406, 0.559, 18.044], [1.691, 0.613, 23.179], [9.137, 4.254, 17.689], [0.226, 7.618, 21.783], [7.926, 4.226, 19.413], [5.79, 9.367, 23.591], [8.23, 5.871, 23.53], [1.641, 2.2, 19.655], [8.2, 7.615, 21.576], [3.263, 9.32, 16.792], [1.525, 5.91, 19.76], [5.468, 0.617, 21.776], [0.206, 2.256, 18.204], [5.118, 9.15, 17.93], [3.255, 1.397, 15.097], [2.399, 6.9, 12.608], [9.344, 5.816, 19.831], [9.623, 3.91, 15.936], [2.822, 8.665, 12.472], [5.018, 1.67, 14.812], [1.511, 0.608, 17.674], [8.746, 10.398, 14.282], [5.295, 5.813, 18.633], [3.592, 7.942, 15.487], [5.457, 3.294, 13.859], [2.66, 9.103, 14.314], [6.848, 9.559, 19.06], [8.075, 8.211, 15.619], [6.552, 4.103, 15.285], [2.967, 6.292, 15.566], [6.695, 7.421, 17.701], [8.286, 3.739, 14.894], [7.179, 10.18, 13.453], [1.342, 7.578, 17.89], [1.641, 5.55, 14.661]]}, "structure_after_r2SCAN": {"cell_angstrom": [10.5, 10.5, 29.0], "elements": "O O O O O Si Si O Si Si Si O Si Si O O O Si O Si Si O O Si Si Si O O O O O Si O O O O O O O O Si O O O Si O O O O O O O O Si O O O Si Si O Si Si Si O Si O Si O O O O O Hf O O O Hf O Hf O O O O O O O Hf O O O Hf Hf O O O O Hf O O O O O O Hf Hf O Hf O Hf O O Hf O O Hf Hf O O Hf O Hf O Hf O Hf O Hf O O Hf O Hf O O Hf O O O O O O O Hf Hf O O O Ge Ga Ga O O Ga Ga O O O O Ga O O O Ge O Ga", "tags": "101011000000111100101101001100010011001110100001010111001011010010110110211222221212112212212221212111111112222111222112211211122212121221211211111111111111111111111", "positions_angstrom": [[9.806, 7.844, 11.067], [6.463, 9.793, 5.393], [8.468, 6.065, 12.416], [7.145, 3.904, 5.774], [6.955, 4.012, 11.868], [9.364, 0.81, 9.16], [5.062, 9.721, 6.231], [4.737, 3.018, 6.317], [2.286, 0.317, 6.31], [1.471, 7.931, 7.579], [6.609, 5.971, 8.666], [3.157, 4.156, 8.047], [2.845, 5.254, 12.088], [8.973, 7.599, 12.421], [1.2, 8.111, 9.179], [2.015, 4.288, 13.129], [5.326, 6.929, 8.291], [5.747, 4.28, 6.508], [4.576, 8.698, 12.026], [3.699, 2.698, 7.506], [0.441, 8.838, 10.422], [4.46, 5.018, 12.263], [3.79, 0.089, 5.674], [5.423, 3.721, 12.268], [8.681, 3.822, 6.342], [6.807, 9.943, 8.66], [10.055, 10.1, 9.938], [4.099, 0.296, 10.613], [4.597, 8.189, 6.121], [6.177, 4.528, 8.059], [0.676, 4.201, 8.685], [3.914, 1.842, 10.202], [8.748, 3.639, 7.961], [8.982, 10.395, 5.454], [9.964, 7.895, 13.694], [6.876, 5.989, 10.242], [1.889, 9.407, 7.022], [8.011, 6.479, 7.945], [9.788, 2.195, 9.878], [7.729, 0.707, 9.146], [2.154, 4.017, 9.349], [4.516, 2.015, 8.725], [5.543, 7.999, 15.712], [9.978, 0.842, 7.67], [9.97, 1.032, 6.054], [5.452, 10.163, 7.77], [8.366, 7.775, 5.631], [2.43, 2.541, 10.061], [2.732, 6.909, 7.327], [1.506, 9.302, 11.525], [0.962, 0.732, 5.446], [6.071, -0.074, 14.679], [4.755, 2.638, 11.316], [5.31, 9.837, 11.18], [9.45, 2.54, 5.694], [2.49, 1.681, 7.184], [5.981, 2.369, 16.099], [7.912, 9.303, 5.972], [9.422, 8.864, 14.889], [6.243, 9.222, 9.985], [9.066, 6.73, 6.685], [7.877, 5.167, 11.22], [4.341, 6.862, 6.982], [4.889, 5.607, 6.077], [6.898, 7.091, 15.938], [9.337, 5.275, 6.004], [9.725, 3.671, 9.232], [7.597, 8.456, 12.649], [0.046, 7.358, 7.016], [2.444, 5.09, 10.519], [9.133, 4.626, 10.38], [7.828, 9.237, 7.605], [9.796, 9.056, 21.94], [1.768, 9.112, 19.506], [6.582, 4.123, 17.944], [0.409, 0.306, 21.66], [7.128, 7.306, 23.03], [5.976, 2.056, 23.47], [4.537, 2.054, 21.95], [3.168, 9.048, 23.412], [9.5, 9.022, 19.815], [0.724, 5.556, 23.476], [1.304, 3.787, 18.005], [5.977, 5.559, 23.47], [4.394, 7.028, 18.01], [9.551, 2.158, 19.748], [7.129, 3.807, 23.036], [3.167, 5.551, 23.424], [4.306, 9.003, 19.692], [0.41, 3.804, 21.663], [9.794, 2.056, 21.942], [2.871, 7.279, 19.346], [3.131, 0.304, 21.465], [5.657, 3.804, 21.654], [3.168, 2.047, 23.429], [0.323, 5.073, 15.719], [9.795, 5.556, 21.938], [4.084, 3.861, 17.894], [0.725, 2.054, 23.48], [0.254, 2.158, 16.051], [7.016, 5.699, 19.741], [4.291, 2.08, 19.829], [0.179, 9.238, 15.88], [2.211, -0.221, 15.63], [0.365, 5.604, 18.083], [7.095, 1.957, 19.133], [0.291, 8.979, 18.087], [5.658, 7.302, 21.644], [4.54, 5.552, 21.949], [3.134, 7.292, 21.464], [8.416, 2.06, 23.408], [8.128, 7.351, 19.286], [4.715, 0.394, 17.919], [4.221, 5.474, 19.906], [1.877, 7.302, 23.049], [1.875, 3.801, 23.056], [8.384, 3.806, 21.451], [6.719, 5.635, 15.328], [5.411, 2.365, 18.046], [8.384, 0.31, 21.45], [7.125, 0.307, 23.033], [9.538, 7.315, 17.881], [3.068, 0.28, 19.293], [8.416, 9.057, 23.4], [2.805, 3.794, 19.4], [6.351, 0.269, 12.079], [8.254, 0.324, 19.387], [3.132, 3.794, 21.472], [0.726, 9.054, 23.477], [4.541, 9.052, 21.942], [9.578, 0.256, 17.933], [1.877, 0.302, 23.051], [9.306, 3.92, 17.571], [0.412, 7.307, 21.655], [8.112, 3.913, 19.295], [5.977, 9.056, 23.463], [8.416, 5.56, 23.402], [1.821, 1.89, 19.548], [8.387, 7.304, 21.448], [3.406, 9.068, 16.709], [1.721, 5.605, 19.624], [5.655, 0.306, 21.648], [0.382, 1.945, 18.101], [5.282, 8.874, 17.793], [3.358, 1.183, 15.028], [2.431, 6.703, 12.648], [9.535, 5.492, 19.706], [9.804, 3.588, 15.824], [2.819, 8.474, 12.417], [5.108, 1.466, 14.715], [1.677, 0.306, 17.589], [8.774, 10.228, 14.241], [5.49, 5.535, 18.514], [3.705, 7.698, 15.41], [5.564, 3.106, 13.791], [2.761, 8.872, 14.26], [7.033, 9.252, 18.914], [8.186, 8.01, 15.559], [6.737, 3.828, 15.186], [3.111, 6.038, 15.495], [6.856, 7.09, 17.589], [8.463, 3.437, 14.785], [7.194, 9.996, 13.425], [1.509, 7.276, 17.766], [1.787, 5.312, 14.589]]}, "run_times": ["melt and quench of 2 cells with the learned potential PET-MAD, 64 runs (165 atoms): 2,608 to 5,691 s each on 4 vCPUs (AMD EPYC, Intel Xeon).", "r²SCAN relaxation, 128 runs (165 atoms): 103 to 816 s each on 16 vCPUs (AMD EPYC, Intel Xeon).", "HSE06 single point, 4 runs (165 atoms): 396 to 759 s each on 16 vCPUs (AMD EPYC)."]}